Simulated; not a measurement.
{"fragment": "H2", "formula": "H2", "covered_by": "Al*, 24 in the cell, or 17.1 a nm²", "face": "Al₃Ti(110)", "about": "Part of a network of reactions for the thermal atomic layer deposition of Al3Ti on itself. The slab was cut from the crystal at rev-vdW-DF2's lattice (a = 3.833, c = 8.610 Å), and is 8.1 Å thick, with its lowest 57% of atoms held and Al outermost. In rev-vdW-DF2 it had the lowest surface energy of 23 endings of 9 low-index faces that aren't polar, each in its smallest cell, at chemical potentials midway between those of the film's equilibria with its two neighbouring solids. In rev-vdW-DF2's tests of this slab with Cl, CO and an adatom, a finer k-mesh than the energies' moved an energy of adsorption by up to 0.03 eV (1.9%), a wider cell (where the site was the same) by 0.007 eV (0.5%), and more held layers by 0.07 eV (4.5%), where the percentages are of those energies' mean size.", "method": "Plane-wave PAW DFT in our DFT code. rev-vdW-DF2 made the structures and vibrations, from starts that learned potentials proposed, and r²SCAN+rVV10, optB88-vdW and RPBE are single points on those structures. optB88-vdW is close kin to rev-vdW-DF2, so their agreement shows little. RPBE has no dispersion, so it binds large fragments too weakly, to the slab and to each other. A star marks what is adsorbed. Energies are electronic, with no zero-point energy unless they say so. PET-MAD ran with D3 dispersion. The slab is Al66Ti18, with its lowest 48 atoms held, in a cell of 1.40 nm² by 27.5 Å, with a dipole correction. Its k-mesh is 2×2 shifted for structures and 3×3 shifted for energies, which are extrapolated from a Gaussian smearing of 0.2 eV. Each energy had a search for lower electronic states. rev-vdW-DF2's also tested for a magnet, and the other methods have spin only where it found one. In a bond or a structure the slab's atoms are marked (s) and the layer's (l), and z is from the slab's highest atom under the layer alone. Atoms count as bonded within 1.22 times the sum of their covalent radii plus 0.1 Å, and hollows of different stacking aren't told apart. Wavenumbers are with the slab held still, so by the reduced mass the stretch of a bond to one of its atoms is too low, by up to about half where that atom is much the lighter. The layer is held still too, so the stretch of a heavy atom's bond to one of its light atoms can be several times too low. The layer serves as the surface. Its atoms stay near their places in the lowest arrangement found in which all touch the slab, and none of the slab's moves by over about 1.8 Å. Each energy is taken against that layer alone. Whatever the equation names is added to the whole layer. Whether such a layer would form, or last at a process's temperature, isn't tested here.", "the_layer_alone_in_rev-vdW-DF2": {"copies_by_their_bonds": {"Al to 1 Al": 12, "Al to 5 Al": 6, "Al to 4 Al and 1 Ti": 6}, "contacts_of_bonding_length_between_copies": {"Al–Al": 72}}, "known_errors": ["Against 9 binding energies of H, O and small molecules on Ru, Rh and Ir, derived from measurements, the mean absolute error was 0.33 eV (29% of the mean size) in rev-vdW-DF2, 0.49 (43%) in r²SCAN+rVV10, 0.33 (29%) in optB88-vdW and 0.29 (25%) in RPBE. In rev-vdW-DF2, all of them were too strong. RPBE's error is mostly that of NH₃ and two alkanes, which it binds too weakly or not at all. In rev-vdW-DF2, 7 differences between them of over 0.2 eV (0.61 on average) were 25% off, and 100% had the right sign. So rev-vdW-DF2 missed our pass mark (0.2 eV and 25%, with differences under 50% off and 85% right in sign). Trends between faces are barely tested. No measured case had a halogen, a precursor or a large ligand, or was on Mo or a compound.", "That check is of clean faces. Among spectators only two values were checked, water's binding among O on Ru and CO's barrier to burning among O on Rh (with 0.44 of a layer, against the measured 0.5), and the mean absolute error was 0.18 eV (20% of the mean size) in rev-vdW-DF2, 0.33 (37%) in r²SCAN+rVV10, 0.18 (21%) in optB88-vdW and 0.27 (30%) in RPBE. These are too few for a pass.", "A lower arrangement may exist. A fragment that is no step's reactant has seldom had such a start.", "Of 161 random states and tops on covered faces, a search twice as long from another seed found one lower by over 0.1 eV for 29 (18%), by 1.12 eV at most, and only a higher one for 25. It found one for 1 of the 2 that had none.", "In 14 random cases with no spin in the narrower cells, VASP's r²SCAN+rVV10 gave the saddles' heights over their two ends within 0.008 eV of this program's on average (1.0% of their mean size), and 0.04 eV at worst."], "search": "The learned potential PET-MAD relaxed 40 starts, and then 16 changes to the lowest. The starts brought the free molecule down onto the layer, so a lower form may lie behind a barrier. Another learned potential relaxed the lowest again, with more starts. DFT relaxed 5 of the proposed structures.", "reaction": "H2(g) → H2*", "its_energy_eV": {"covered": {"rev-vdW-DF2": -0.04, "r²SCAN+rVV10": -0.03, "optB88-vdW": -0.05, "RPBE": 0.01, "range": "0.06 eV, of values near zero (0.02 eV without RPBE)", "signs": "too near zero to tell"}, "clean": {"rev-vdW-DF2": -0.05, "r²SCAN+rVV10": -0.05, "optB88-vdW": -0.06, "RPBE": 0.01}}, "rise_from_the_clean_face_eV": {"rev-vdW-DF2": 0.01, "r²SCAN+rVV10": 0.01, "optB88-vdW": 0.01, "RPBE": 0.0, "range": "0.01 eV, of values near zero (0.00 eV without RPBE)", "signs": "too near zero to tell"}, "in_rev-vdW-DF2": {"bonded": "no bond to the slab", "bonded_on_the_clean_face": "no bond to the slab", "bonds_to_the_slab_Å": "none, and the nearest contact is 3.75 Å", "own_bonds_Å": {"H1–H2": 0.75}, "bader_charge_e": -0.02, "bader_charges_e": {"H1": -0.02, "H2": -0.0}, "work_function_eV": {"the_layer_alone": 4.32, "with_it": 4.3}, "wavenumbers_cm-1": "46 66 95 103 129 4275", "structure_Å": "H1 0.00 0.00 5.66; H2 -0.04 -0.10 6.41"}, "run_times": ["a search for a fragment's layers with the learned potential PET-MAD (114 atoms): 1,811 s on 16 vCPUs (AMD EPYC).", "anneals by molecular dynamics, and relaxations with a learned potential, and not DFT (108 atoms): 63 s on one shared H100.", "relaxations with a learned potential, and not DFT, 2 runs (108 to 110 atoms): 2 to 3 s each on one shared H100.", "rev-vdW-DF2 relaxation of a slab in our DFT code, 8 runs (108 to 110 atoms): 74 to 228 s each on 16 vCPUs (AMD EPYC, Intel Xeon).", "rev-vdW-DF2 single point on a slab in our DFT code, with a search for lower electronic states, 4 runs (108 to 110 atoms): 50 to 234 s each on 16 vCPUs (AMD EPYC, Intel Xeon).", "a search for a fragment's poses with the learned potential PET-MAD (110 atoms): 171 s on 16 vCPUs (AMD EPYC).", "r²SCAN+rVV10 single point on a slab in our DFT code, with a search for lower electronic states, 2 runs (108 to 110 atoms): 112 to 230 s each on 16 vCPUs (AMD EPYC, Intel Xeon).", "optB88-vdW single point on a slab in our DFT code, with a search for lower electronic states, 2 runs (108 to 110 atoms): 45 to 67 s each on 16 vCPUs (AMD EPYC, Intel Xeon).", "RPBE single point on a slab in our DFT code, with a search for lower electronic states, 2 runs (108 to 110 atoms): 28 to 30 s each on 16 vCPUs (AMD EPYC).", "rev-vdW-DF2 force constants of an adsorbate by finite differences in our DFT code (110 atoms): 378 s on 16 vCPUs (Intel Xeon)."]}